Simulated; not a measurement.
{"formula": "FeRh4Ir", "space_group": "Pmmm", "property": "orbital make-up of the electronic states", "method": {"name": "r²SCAN, with Löwdin's projections of the states", "program": "our DFT code", "known_error": "In our tests on 61 crystals, our DFT code and VASP agreed within 0.05 eV on a centre and 1 point on a share nine times in ten, but another choice of orbitals often changes a share by 10 to 60% of itself, and typically moves a centre by 0.1 eV, or by 0.3 for an early metal's d and 0.7 for a metal's p."}, "notes": ["Our DFT code projects the states on free atoms' orbitals, made orthogonal by Löwdin's method, and our own script averages over energy, so counts and shares are approximate.", "A shell's centre is the mean energy of the middle 80% of its filled states, over all its element's atoms, and its marks are the means around their 10% and 90% points. Its count includes its share of the bonds, so a formally empty shell has one too.", "Energies are from the Fermi level, and states are counted down to −12 eV. A shell may have gaps between its marks, so its centre is a mean and needn't be a level. Weight in a distant band can pull a mark far out, and the centre too.", "Densities of states are of both spins, and are converged to about 5%, except beside narrow peaks and in dips. Those at the Fermi level are averaged over about 0.1 eV, so beside a steep edge they take in its tail.", "The rest of the states lies in shells that aren't named, such as most elements' outer s, or in no orbital, as between the atoms. Most metals' empty p shells aren't projected on, so their neighbours' counts and shares take in part of that weight.", "These states are calculated without spin–orbit coupling, which would split Ir 5d.", "The remaining notes are on the crystal's structure and ground state.", "r²SCAN puts the magnetic metals Cr, Fe and Co too low in energy beside many of their compounds, so one that has been made can seem unstable, most of all where that element is among its competing phases.", "r²SCAN can give a metal moments that are too large, or that the real one lacks, and can choose the wrong order."], "structure": {"cell": {"a": 2.691, "b": 3.764, "c": 8.08}, "sites": [["Fe", "1a", 0, 0, 0], ["Rh", "2q", 0, 0, 0.3314], ["Rh", "2t", 0.5, 0.5, 0.1627], ["Ir", "1h", 0.5, 0.5, 0.5]], "relaxed_in": "r²SCAN", "starting_structure": "a calculated one from the Alexandria database"}, "values": {"filled_shells": {"Fe 3d": {"electrons_per_atom": 6.5, "centre_eV": -3.39, "lower_mark_eV": -5.3, "upper_mark_eV": -0.9}, "Rh 4d": {"electrons_per_atom": 8.2, "centre_eV": -3.03, "lower_mark_eV": -5.6, "upper_mark_eV": -0.6}, "Ir 5d": {"electrons_per_atom": 7.8, "centre_eV": -3.64, "lower_mark_eV": -6.1, "upper_mark_eV": -0.8}}, "states_at_the_fermi_level_per_eV_per_atom": 1.25, "mean_states_per_eV_per_atom_in_ranges_from_the_fermi_level": {"−1.5 to 0 eV": 1.24, "−0.3 to 0 eV": 1.24, "0 to 0.3 eV": 1.09, "0 to 1.5 eV": 1.0}, "shares_at_the_fermi_level_percent": {"Rh 4d": 72, "Ir 5d": 12, "Fe 3d": 10, "the rest": 6}, "states_at_the_fermi_level_per_eV_per_atom_of_its_element": {"Fe 3d": 0.76, "Rh 4d": 1.35, "Ir 5d": 0.94}}, "ground_state": {"method": "r²SCAN", "program": "our DFT code", "energy_above_hull_meV_per_atom": 60, "magnetic_order": "antiferromagnetic"}, "notes_on_the_results": {"notes": ["Within 1.5 eV of the Fermi level the density of states, per eV and atom and averaged over about 0.1 eV, is highest (1.45) at −1.20 eV. Within 1.5 eV of the Fermi level it is lowest (0.81) at +1.15 eV."]}, "run_times": {"this_property": ["Our DFT code, r²SCAN single point with density of states (12 atoms, 390 k-points, 1,728-point k-mesh for the density of states, spin-polarised): 47 s on 16 vCPUs (AMD EPYC)."]}}